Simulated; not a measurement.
{"formula": "TbRu4P12", "space_group": "Im-3", "property": "orbital make-up of the electronic states", "method": {"name": "r²SCAN, with Löwdin's projections of the states", "program": "our DFT code", "known_error": "In our tests on 61 crystals, our DFT code and VASP agreed within 0.05 eV on a centre and 1 point on a share nine times in ten, but another choice of orbitals often changes a share by 10 to 60% of itself, and typically moves a centre by 0.1 eV, or by 0.3 for an early metal's d and 0.7 for a metal's p."}, "notes": ["Our DFT code projects the states on free atoms' orbitals, made orthogonal by Löwdin's method, and our own script averages over energy, so counts and shares are approximate.", "A shell's centre is the mean energy of the middle 80% of its filled states, over all its element's atoms, and its marks are the means around their 10% and 90% points. Its count includes its share of the bonds, so a formally empty shell has one too.", "Energies are from the Fermi level, and states are counted down to −12 eV, or −17 for Tb 5d and P 3p. A shell may have gaps between its marks, so its centre is a mean and needn't be a level. Weight in a distant band can pull a mark far out, and the centre too.", "Densities of states are of both spins, and are converged to about 5%, except beside narrow peaks and in dips. Those at the Fermi level are averaged over about 0.1 eV, so beside a steep edge they take in its tail.", "The rest of the states lies in shells that aren't named, such as most elements' outer s, or in no orbital, as between the atoms. Most metals' empty p shells aren't projected on, so their neighbours' counts and shares take in part of that weight.", "The d shell of Tb is wide enough to take in part of the neighbours' states, so its weight in the filled states and at the Fermi level can be too high.", "The remaining notes are on the crystal's structure and ground state.", "Tb is calculated as trivalent, with its 4f electrons held in the core, so their moment and levels are left out. Its PAW file is pslibrary's, regenerated with an added f projector that was set by agreement with VASP."], "structure": {"cell": {"a": 8.051}, "sites": [["Tb", "2a", 0, 0, 0], ["Ru", "8c", 0.25, 0.25, 0.25], ["P", "24g", 0, 0.1427, 0.357]], "relaxed_in": "r²SCAN", "starting_structure": "a calculated one from the Materials Project"}, "values": {"filled_shells": {"Tb 5d": {"electrons_per_atom": 2.0, "centre_eV": -3.94, "lower_mark_eV": null, "upper_mark_eV": -0.9}, "Ru 4d": {"electrons_per_atom": 7.4, "centre_eV": -2.5, "lower_mark_eV": -5.9, "upper_mark_eV": -0.8}, "P 3p": {"electrons_per_atom": 3.4, "centre_eV": -3.98, "lower_mark_eV": -8.8, "upper_mark_eV": -1.0}}, "states_at_the_fermi_level_per_eV_per_atom": 0.24, "mean_states_per_eV_per_atom_in_ranges_from_the_fermi_level": {"−1.5 to 0 eV": 0.73, "−0.3 to 0 eV": 0.16, "0 to 0.3 eV": 0.13, "0 to 1.5 eV": 0.14}, "shares_at_the_fermi_level_percent": {"P 3p": 68, "Ru 4d": 21, "Tb 5d": 2, "the rest": 10}, "states_at_the_fermi_level_per_eV_per_atom_of_its_element": {"Tb 5d": 0.072, "Ru 4d": 0.21, "P 3p": 0.23}}, "ground_state": {"method": "r²SCAN", "program": "our DFT code", "energy_above_hull_meV_per_atom": 42, "magnetic_order_without_4f_moments": "none"}, "notes_on_the_results": {"notes": ["Part of Tb 5d lies far down, among the s bands, which pull its lower mark down to −10.6 eV, so that isn't given as a value.", "Within 1.5 eV of the Fermi level the density of states, per eV and atom and averaged over about 0.1 eV, is highest (1.16) at −1.15 eV. It stays above half of that from −2.78 to −0.48 eV, which reaches beyond those 1.5 eV. Within 1.5 eV of the Fermi level it is lowest (0.013) at +0.95 eV."]}, "run_times": {"this_property": ["Our DFT code, r²SCAN single point with density of states (17 atoms, 6×6×6 k-mesh, 12×12×12 k-mesh for the density of states): 18 s on 16 vCPUs (AMD EPYC)."]}}